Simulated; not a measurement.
{"formula": "TeBr4", "space_group": "C2/c", "property": "refractive index and optical absorption", "method": {"name": "r²SCAN+rVV10 by independent particles, moved to HSE06's gap, without excitons, local fields, phonons or spin–orbit coupling", "program": "dft", "known_error": "In our tests on 54 crystals with direct gaps over 1.2 eV, it missed the refractive index measured below the gap by 3% on average, while Abbe numbers were about a quarter too high, and absorption near the edge was often only half the measured."}, "notes": ["Local fields would lower the index and the absorption most for light polarised perpendicular to its chains. If p, d or f levels of Te form a band edge, spin–orbit coupling mixes them, which can shrink the spread between polarisations.", "The onsets share the error of HSE06's gap. In our tests on 150 semiconductors to which it gave 1 to 4 eV, HSE06 missed the measured gap by 0.3 eV on average, and was up to about 1 eV too narrow in ionic ones.", "Coordinates of k are in the reciprocal axes of the conventional cell.", "The remaining notes are on the crystal's structure and ground state.", "The gap of a halide in r²SCAN+rVV10 is typically 25 to 35% too narrow, by our tests.", "With spin–orbit coupling a gap in r²SCAN+rVV10 is usually too narrow, so it needn't be nearer the real one than the gap without."], "caution": "Some of these results are doubtful; see the notes after them.", "values": {"refractive_index_at_long_wavelengths": 2.45, "electronic_permittivity": 5.98, "refractive_index_at_589_nm": 2.71, "refractive_index_at_589_nm_by_polarisation": {"along b": 2.61, "at 30° from a": 2.66, "at 30° from c": 2.84}, "birefringence_at_long_wavelengths": 0.15, "birefringence_at_589_nm": 0.227, "abbe_number": 6.3, "onset_of_direct_absorption_at_1_per_μm_eV": 2.99, "onset_above_band_gap_eV": 0.08, "onset_of_direct_absorption_at_10_per_μm_eV": 3.06, "direct_absorption_at_589_nm_per_μm": 0, "efficiency_of_an_ideal_solar_cell_0.5_μm_thick_by_direct_absorption_percent": 4.6}, "structure": {"cell": {"a": 12.484, "b": 7.832, "c": 6.833, "beta": 90.17}, "sites": [["Te", "4e", 0, 0.1582, 0.25], ["Br", "8f", 0.1242, 0.3733, 0.096], ["Br", "8f", 0.1295, 0.1308, 0.5726]], "relaxed_in": "r²SCAN+rVV10", "starting_structure": "a calculated one from the Open Quantum Materials Database"}, "ground_state": {"method": "r²SCAN+rVV10", "program": "dft", "energy_above_hull_meV_per_atom": 0, "magnetic_order": "none"}, "notes_on_the_results": {"notes": ["Every transition is moved up by 0.49 eV, which makes the least direct gap 2.99 eV, as in HSE06. The band gap in HSE06 is 2.91 eV, and without phonons nothing is absorbed between the two.", "The transition across r²SCAN+rVV10's least direct gap, at a point near k = (0, 0.42, 0), is allowed: its Kane energy 2|p|²/m is 1.21 eV, as a mean over polarisations.", "Some polarisation reaches 1 per μm at 2.99 eV, and at 3.14 eV all of them do, a spread of 0.15 eV. The first polarisation lies at 28° from c and the last at 29° from a, 90° apart.", "Up to 10 eV, the mean ε₂, smoothed by 0.1 eV, has peaks of 11 at 3.9 eV and 2.6 at 8.0 eV.", "Sunlight (AM1.5G) offers 2.4 mA/cm² above the band gap of 2.91 eV, of which a film 500 nm thick on a mirror, with no reflection at its front, absorbs 1.9 by direct transitions. With only the radiative loss of a perfect absorber with that gap, a film's efficiency would be 4.6%.", "Spin–orbit coupling, which is left out, narrows the least direct gap by 0.20 eV, and may move the onsets by as much."]}, "run_times": {"this_property": ["HSE06 single point with band energies (10 atoms, 36 k-points, bands at 5 k-points): 19 s on 16 vCPUs (AMD EPYC).", "r²SCAN+rVV10 single point with independent-particle optics (10 atoms, 50 k-points, 102 bands, k·p interpolation between the k-points): 20 s on 4 vCPUs (AMD EPYC).", "r²SCAN+rVV10 single point with independent-particle optics (10 atoms, 50 k-points, 1 k-point for the optics, 24 empty bands): 15 s on 4 vCPUs (AMD EPYC).", "Together these used 7.4 vCPU-minutes."]}}